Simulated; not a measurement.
{"formula": "MnV2O4", "space_group": "I4_1/a", "property": "orbital make-up of the electronic states", "method": {"name": "r²SCAN+U (U = 1.7 eV on Mn and 1 eV on V), with Löwdin's projections of the states", "program": "our DFT code", "known_error": "In our tests on eleven compounds of Cr to Ni, VASP's U, which acts on other orbitals than our DFT code's, gave the d states 1 to 9 points more of the valence edge, in one made the lowest empty state another band's, and moved the d states' centre up by up to 0.4 eV and the anion's p down by up to 0.6 in the five where those were compared, while another choice of orbitals often changes a share by 10 to 60% of itself."}, "notes": ["Our DFT code projects the states on free atoms' orbitals, made orthogonal by Löwdin's method, and our own script averages over energy, so counts and shares are approximate.", "A shell's centre is the mean energy of the middle 80% of its filled states, over all its element's atoms, and its marks are the means around their 10% and 90% points. Its count includes its share of the bonds, so a formally empty shell has one too.", "What a shell has below the lowest energy that is counted, as in the 2s bands of N, O and F, is left out, so its count can be short.", "Energies are from the valence-band top, and states are counted down to −12 eV. A shell may have gaps between its marks, so its centre is a mean and needn't be a level. Weight in a distant band can pull a mark far out, and the centre too.", "The U lowers the filled states of the shell that it acts on and raises the empty ones, so these figures depend on its size.", "The shares of the highest filled and the lowest empty state are means over any states that are degenerate with them. Those within 0.3 eV can differ, since a flatter band nearby can outweigh that state.", "The rest of the states lies in shells that aren't named, such as most elements' outer s, or in no orbital, as between the atoms. Most metals' empty p shells aren't projected on, so their neighbours' counts and shares take in part of that weight.", "The remaining notes are on the crystal's structure and ground state.", "In our tests on oxides, the gap in r²SCAN with a U missed measured ones by 0.5 eV on average, and was about as often too wide as too narrow.", "r²SCAN+U can choose the wrong magnetic order, or give one to a crystal that really has none.", "With a U, an order of the d orbitals can distort a crystal far more than it really does."], "caution": "The crystal's structure or ground state is in some doubt; see the notes after the results.", "structure": {"origin_choice": 2, "cell": {"a": 6.107, "c": 8.327}, "sites": [["Mn", "4a", 0, 0.25, 0.125], ["V", "8d", 0, 0, 0.5], ["O", "16f", 0.0083, 0.0287, 0.7401]], "relaxed_in": "r²SCAN+U (U = 1.7 eV on Mn and 1 eV on V)", "starting_structure": "a measured one from the Crystallography Open Database"}, "values": {"filled_shells": {"Mn 3d": {"electrons_per_atom": 5.2, "centre_eV": -3.01, "lower_mark_eV": -5.7, "upper_mark_eV": -1.3}, "V 3d": {"electrons_per_atom": 3.1, "centre_eV": -2.39, "lower_mark_eV": -6.0, "upper_mark_eV": -0.1}, "O 2p": {"electrons_per_atom": 5.1, "centre_eV": -4.6, "lower_mark_eV": -6.2, "upper_mark_eV": -2.3}}, "shares_within_0.3_eV_of_the_valence_band_top_percent": {"V 3d": 80, "O 2p": 17, "Mn 3d": 1, "the rest": 2}, "shares_within_0.3_eV_of_the_conduction_band_bottom_percent": {"V 3d": 88, "O 2p": 9, "Mn 3d": 1, "the rest": 2}, "shares_of_the_highest_filled_state_percent": {"V 3d": 81, "O 2p": 17, "Mn 3d": 1, "the rest": 1}, "shares_of_the_lowest_empty_state_percent": {"V 3d": 84, "O 2p": 12, "Mn 3d": 1, "the rest": 2}, "other_spins_edge_below_the_valence_band_top_eV": 0.77, "other_spins_edge_above_the_conduction_band_bottom_eV": 0.38, "top_and_bottom_have_opposite_spins": false}, "ground_state": {"method": "r²SCAN+U", "program": "our DFT code", "energy_above_hull_meV_per_atom": 0, "magnetic_order": "ferrimagnetic"}, "notes_on_the_results": {"notes": ["The remaining notes are on the crystal's structure and ground state.", "The crystal's relaxation began in space group Fd-3m with 14 atoms in the primitive cell, and didn't keep that symmetry.", "The electrons with a U may settle in several states, and this is the lowest that a search found in this cell."]}, "run_times": {"this_property": ["Our DFT code, r²SCAN+U single point with density of states (14 atoms, 6×6×6 k-mesh, 13×13×13 k-mesh for the density of states, spin-polarised): 27 s on 16 vCPUs (AMD EPYC)."]}}